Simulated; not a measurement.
{"formula": "Co7(TeO3)4Br6", "space_group": "C2/c", "property": "band gap", "method": {"name": "HSE06, without phonons or spin–orbit coupling, but for the values that name the coupling", "program": "dft", "known_error": "In our tests on 44 magnetic insulators of 3d metals, HSE06 missed the measured gap, mostly an edge of absorption, by 0.7 eV on average, and was usually too wide."}, "notes": ["The least direct gap is taken within one spin.", "Excitations within a partly filled d shell can absorb light far below this gap.", "That is with the moments along c, and is only an estimate, since a magnet's band edges may be other states in the two methods.", "Coordinates of k are in the reciprocal axes of the conventional cell.", "The remaining notes are on the crystal's structure and ground state.", "r²SCAN+U can choose the wrong magnetic order, or give one to a crystal that really has none."], "structure": {"cell": {"a": 20.838, "b": 8.573, "c": 14.76, "beta": 124.43}, "sites": [["Co", "4a", 0, 0, 0], ["Co", "8f", 0.1629, 0.1048, 0.1601], ["Co", "8f", 0.2109, 0.307, 0.8782], ["Co", "8f", 0.2112, 0.3201, 0.3813], ["Te", "8f", 0.1185, 0.009, 0.4015], ["Te", "8f", 0.1784, 0.5025, 0.1416], ["Br", "8f", 0.0485, 0.2435, 0.1441], ["Br", "8f", 0.092, 0.1814, 0.6781], ["Br", "8f", 0.1157, 0.4865, 0.8862], ["O", "8f", 0.0958, 0.0295, 0.007], ["O", "8f", 0.1843, 0.18, 0.4716], ["O", "8f", 0.1984, 0.1366, 0.9601], ["O", "8f", 0.2114, 0.2985, 0.1435], ["O", "8f", 0.2258, 0.4983, 0.3001], ["O", "8f", 0.2318, 0.1114, 0.3262]], "relaxed_in": "r²SCAN+U (U = 2.3 eV on Co)", "starting_structure": "a calculated one from the Materials Project"}, "values": {"band_gap_eV": 3.82, "gap_type": "between opposite spins", "valence_top_at": "zone-boundary point k = (0.5, 0.5, 0)", "conduction_bottom_at": "Γ", "least_direct_gap_eV": 3.89, "least_direct_gap_at": "Γ", "band_gap_with_spin_orbit_eV": 3.8, "sizes_of_the_largest_moments_within_atomic_spheres_μB": {"Co": 2.58}}, "ground_state": {"method": "r²SCAN+U", "program": "dft", "energy_above_hull_meV_per_atom": 0, "band_gap_eV": 2.88, "band_gap_with_spin_orbit_eV": 2.86, "magnetic_order": "ferrimagnetic"}, "notes_on_the_results": {"notes": ["The valence top is in the minority spin, and the conduction bottom in the other.", "The gap with spin–orbit coupling is HSE06's, less the 0.02 eV that the coupling takes from the gap in r²SCAN+U on this structure."]}, "run_times": {"this_property": ["HSE06 single point with band energies (58 atoms, 4 k-points, bands at 1 k-point, spin-polarised): 3.9 min on 32 vCPUs (Intel Xeon)."]}}